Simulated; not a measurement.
{"formula": "YPd2Zn9", "space_group": "I4_1/amd", "property": "orbital make-up of the electronic states", "method": {"name": "r²SCAN, with Löwdin's projections of the states", "program": "our DFT code", "known_error": "In our tests on 61 crystals, our DFT code and VASP agreed within 0.05 eV on a centre and 1 point on a share nine times in ten, but another choice of orbitals often changes a share by 10 to 60% of itself, and typically moves a centre by 0.1 eV, or by 0.3 for an early metal's d and 0.7 for a metal's p."}, "notes": ["Our DFT code projects the states on free atoms' orbitals, made orthogonal by Löwdin's method, and our own script averages over energy, so counts and shares are approximate.", "A shell's centre is the mean energy of the middle 80% of its filled states, over all its element's atoms, and its marks are the means around their 10% and 90% points. Its count includes its share of the bonds, so a formally empty shell has one too.", "In our tests against measurement (in arXiv:1505.05245 and arXiv:2007.11150), r²SCAN put the d states of Zn and Cd 1.6 to 3.2 eV too high.", "Energies are from the Fermi level, and states are counted down to −12 eV, or −17 for Y 4d and Zn 3d. A shell may have gaps between its marks, so its centre is a mean and needn't be a level. Weight in a distant band can pull a mark far out, and the centre too.", "Densities of states are of both spins, and are converged to about 5%, except beside narrow peaks and in dips. Those at the Fermi level are averaged over about 0.1 eV, so beside a steep edge they take in its tail.", "The d shell of Y is wide enough to take in part of the neighbours' states, so its weight in the filled states and at the Fermi level can be too high."], "caution": "Some of these results are doubtful; see the notes after them.", "values": {"filled_shells": {"Y 4d": {"electrons_per_atom": 2.7, "centre_eV": -2.07, "lower_mark_eV": -6.5, "upper_mark_eV": -0.2}, "Pd 4d": {"electrons_per_atom": 9.6, "centre_eV": -3.38, "lower_mark_eV": -5.5, "upper_mark_eV": -2.1}, "Zn 3d": {"electrons_per_atom": 10.0, "centre_eV": -7.49, "lower_mark_eV": -8.1, "upper_mark_eV": -6.9}}, "states_at_the_fermi_level_per_eV_per_atom": 0.44, "mean_states_per_eV_per_atom_in_ranges_from_the_fermi_level": {"−1.5 to 0 eV": 0.38, "−0.3 to 0 eV": 0.52, "0 to 0.3 eV": 0.35, "0 to 1.5 eV": 0.25}, "shares_at_the_fermi_level_percent": {"Y 4d": 24, "Pd 4d": 8, "Zn 3d": 2, "the rest": 66}, "states_at_the_fermi_level_per_eV_per_atom_of_its_element": {"Y 4d": 1.27, "Pd 4d": 0.22, "Zn 3d": 0.009}}, "structure": {"origin_choice": 2, "cell": {"a": 10.42, "c": 6.845}, "sites": [["Y", "4a", 0, 0.75, 0.125], ["Pd", "8d", 0, 0, 0.5], ["Zn", "4b", 0, 0.25, 0.375], ["Zn", "32i", 0.1209, 0.0429, 0.1757]], "relaxed_in": "r²SCAN", "starting_structure": "a calculated one from the Alexandria database"}, "ground_state": {"method": "r²SCAN", "program": "our DFT code", "energy_above_hull_meV_per_atom": 18, "magnetic_order": "none"}, "notes_on_the_results": {"notes": ["Within 1.5 eV of the Fermi level the density of states, per eV and atom and averaged over about 0.1 eV, is highest (0.54) at −0.25 eV. Within 1.5 eV of the Fermi level it is lowest (0.18) at +0.95 eV.", "The rest of the states lies in shells that aren't named, such as most elements' outer s, or in no orbital, as between the atoms. At the Fermi level it is so large that the named shells are a poor description. Most metals' empty p shells aren't projected on, so their neighbours' counts and shares take in part of that weight."]}, "run_times": {"this_property": ["Our DFT code, r²SCAN single point with density of states (24 atoms, 6×6×6 k-mesh, 12×12×12 k-mesh for the density of states): 2.3 min on 16 vCPUs (Intel Xeon)."]}}